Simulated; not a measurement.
{"material": "amorphous SiO₂/largely crystalline HfO₂ with an oxide layer of 50% B and 50% Mg", "family": "dipole layers between amorphous silica and largely crystalline hafnia", "design": {"dopant": "Mg", "codopant": "B", "share": 50}, "added_cations_1e14_per_cm2": {"B": 3.63, "Mg": 3.63}, "method": "Learned potentials made this structure. NEP89 quenched the two films, and PET-MAD relaxed them, and then, with every mass set to 25 u, melted the middle of the stack at 5000 K, held it at 3200 K for 4.5 ps, cooled it to 1400 K in 9 ps and then to 100 K, and relaxed it. r²SCAN at 500 eV (PAW, Γ point, dipole correction) then relaxed it for up to 12 steps, towards 0.12 eV/Å. Atoms tagged 0 stayed where the potentials put them, and those tagged 2 moved as one body. The undoped stacks' and crystalline oxides' values were calculated beforehand in the DFT code, with the same PAW files. A threshold shift is the vacuum step of a blank, which is the same stack with a layer of HfO₂, less this stack's.", "check_against_measurements": "This method missed its check: for six elements, differences between mean shifts were 0.32 V off, where 0.25 was allowed and predicting no change gives 0.44. That supports a large change's direction, and not its size. The other quantities are unchecked.", "limits": "There is no silicon channel, gate metal or fixed charge, and the layer was put at the interface by hand. The potentials have no explicit long-range electrostatics. PET-MAD's energies favour large dipoles more than r²SCAN's do, so it probably exaggerates differences between layers. The slab's free faces can set its gap. The melt's height is fixed by an assumed volume for each oxide, which the added thickness mostly repeats.", "note": "This is one small glass. Its step scatters from glass to glass by 0.6 to 1.2 V, depending on the layer, so only the mean of many is a prediction. A state's shares are as the DFT code divides it among the atoms, and another division would give other shares.", "zero_of_the_shifts": "The blank only adds HfO₂ to HfO₂, which should shift nothing, yet its vacuum step lies 0.26 ± 0.05 V from that of the stack with no layer, for an unknown cause. So the zero of these shifts is unsure by about that much, and those from the blank were mostly more negative than the measured ones. This layer's mean shift is negative from the blank and positive from the stack with no layer, so the calculation doesn't show which way it moves a threshold.", "threshold_shift_of_all_cells_V": {"mean": -0.23, "standard_error": 0.079, "cells": 127, "mean_from_the_stack_with_no_layer": 0.039}, "r2SCAN": {"vacuum_step_hafnia_less_silica_eV": -0.989, "slab_gap_eV": 4.497, "highest_filled_state_shares": {"Si": 0.0, "O": 0.95, "Hf": 0.05, "B": 0.0, "Mg": 0.0}, "lowest_empty_state_shares": {"Si": 0.0, "O": 0.39, "Hf": 0.61, "B": 0.0, "Mg": 0.0}, "threshold_shift_V": -1.103, "largest_force_left_eV_per_angstrom": 0.091, "dopants": {"B": {"effective_coordination_number": 2.96, "oxygen_bond_angstrom": 1.37, "share_of_its_oxygens_on_Si": 0.33, "share_of_its_oxygens_on_Hf": 0.58}, "Mg": {"effective_coordination_number": 4.38, "oxygen_bond_angstrom": 2.047, "share_of_its_oxygens_on_Si": 0.7, "share_of_its_oxygens_on_Hf": 0.3}}, "Si_O_Si_bridges": 42, "oxygens_on_one_Si": 12, "O_O_bonds": 0}, "structure_from_the_learned_potentials": {"cell_angstrom": [10.5, 10.5, 28.0], "elements": "Si O Si Si Si O O O O Si O O Si O O O O O Si O O Si O O Si Si O Si O Si O O O O Si O O Si O Si O O O Si Si O Si Si Si O Si O O O Si O O O O O O O O Si O O O O O Si O O O Hf Hf Hf Hf Hf Hf O Hf O Hf O O O O O Hf Hf O O O O Hf O O O Hf O O O O O Hf O O O O Hf Hf Hf Hf O O O O O O O O Hf O Hf O O O Hf O O O O Hf O O O O Hf O Hf O O Hf O B Mg O O B B O O O Mg O O Mg O O B Mg O", "tags": "111101100011101111100011001001100010010001111001001111000110010000110111121221211111212122211222211112121211212212112211112112211122112222221222111111111111111111", "positions_angstrom": [[9.942, 1.626, 13.538], [7.013, 2.199, 11.652], [9.302, 7.807, 11.855], [2.188, 7.052, 9.296], [8.864, 7.868, 6.204], [0.99, 4.336, 11.921], [1.252, 5.786, 9.71], [5.533, 2.681, 6.541], [7.373, 4.471, 5.901], [2.384, 2.802, 8.756], [4.93, 0.87, 12.777], [9.444, 4.351, 10.142], [7.723, 3.208, 14.656], [10.433, 10.126, 8.432], [3.369, 9.699, 9.613], [8.633, 1.213, 9.613], [9.166, 7.813, 10.222], [3.36, 1.805, 9.591], [7.918, 7.507, 9.244], [9.747, 3.645, 5.252], [7.304, 3.575, 8.345], [9.928, 2.061, 5.632], [10.018, 9.263, 12.175], [2.968, 10.05, 12.235], [4.35, 5.27, 8.661], [6.373, 3.944, 7.051], [2.413, 7.767, 10.842], [0.784, 9.171, 7.42], [3.167, 4.187, 8.542], [4.752, 5.027, 11.829], [4.614, 3.369, 12.13], [6.188, 0.344, 5.522], [8.029, 0.079, 7.368], [1.421, 7.861, 8.105], [0.567, 4.437, 10.38], [2.064, 2.247, 7.293], [4.922, 0.519, 7.875], [6.247, 9.49, 10.817], [10.311, 8.581, 6.283], [8.949, 4.845, 6.034], [3.718, 6.763, 8.74], [3.328, 5.48, 12.447], [7.864, 7.696, 12.595], [8.457, 4.63, 8.887], [4.272, 0.512, 9.31], [1.906, 10.106, 6.736], [2.13, 1.106, 6.16], [8.17, 1.143, 11.173], [5.07, 1.144, 6.375], [5.334, 5.141, 7.392], [5.727, 2.295, 12.661], [1.092, 8.524, 13.738], [5.561, 0.356, 10.243], [7.588, 5.928, 9.306], [7.746, 10.481, 5.762], [3.649, 1.097, 5.576], [9.071, 6.394, 5.528], [4.953, 5.094, 10.187], [7.851, 3.436, 16.224], [9.815, 1.931, 7.261], [0.899, 1.515, 5.161], [5.003, 8.656, 11.503], [9.45, 4.824, 7.591], [9.256, 0.728, 8.2], [8.181, 7.773, 7.688], [7.981, 8.925, 5.322], [5.993, 5.622, 12.651], [6.701, 8.468, 9.655], [8.751, 1.072, 5.045], [3.469, 9.026, 11.096], [10.2, 6.572, 12.357], [1.075, 3.1, 9.606], [1.935, 9.095, 18.368], [7.095, 9.094, 22.526], [5.487, 7.26, 17.168], [8.845, 6.51, 21.427], [5.342, 1.258, 21.425], [3.514, 5.013, 18.858], [5.343, 6.507, 21.428], [2.251, 8.111, 16.18], [7.337, 4.895, 18.856], [9.114, 3.838, 18.64], [8.605, 2.098, 17.54], [7.221, 0.73, 17.245], [1.842, 10.389, 22.896], [8.912, 6.331, 19.243], [0.098, 5.101, 20.948], [1.143, 5.866, 14.523], [0.094, 9.096, 22.527], [1.843, 6.508, 21.432], [0.09, 10.35, 20.943], [1.783, 0.983, 19.332], [1.752, 4.167, 17.856], [3.592, 10.345, 20.941], [0.094, 3.844, 22.529], [7.095, 2.371, 21.137], [1.841, 2.694, 22.952], [3.784, 5.882, 17.024], [8.782, 7.578, 17.478], [2.684, 3.491, 15.202], [0.131, 6.182, 17.064], [8.845, 7.945, 22.954], [4.946, 9.064, 18.41], [5.343, 10.386, 22.898], [6.997, 10.015, 18.695], [0.095, 7.627, 21.137], [7.164, 6.062, 17.299], [5.802, 7.119, 15.241], [8.842, 10.387, 22.902], [3.432, 10.478, 18.747], [8.845, 1.259, 21.426], [3.594, 9.094, 22.525], [0.028, 10.311, 18.612], [1.843, 7.948, 22.955], [6.579, 3.057, 18.54], [9.527, 1.526, 11.975], [7.096, 10.344, 20.941], [3.593, 7.62, 21.14], [5.276, 1.153, 19.188], [8.839, 9.055, 18.948], [10.252, 8.914, 16.893], [7.219, 6.475, 13.999], [0.093, 2.378, 21.134], [0.384, 7.636, 15.404], [7.062, 8.558, 17.254], [7.094, 7.621, 21.138], [8.84, 5.136, 22.898], [2.167, 5.064, 16.083], [8.838, 1.049, 19.328], [0.249, 0.235, 13.939], [5.344, 2.694, 22.951], [3.59, 5.093, 20.945], [0.204, 5.147, 18.774], [5.352, 6.021, 19.169], [7.091, 5.095, 20.943], [3.593, 2.371, 21.138], [5.342, 5.136, 22.901], [3.592, 3.843, 22.528], [8.845, 2.695, 22.954], [1.841, 1.26, 21.423], [2.758, 1.533, 13.467], [5.344, 7.946, 22.952], [7.094, 3.842, 22.526], [1.843, 5.137, 22.908], [0.315, 9.525, 13.24], [1.858, 1.592, 15.227], [7.552, 10.159, 11.52], [8.872, 7.249, 15.299], [5.362, 2.486, 18.69], [2.264, 9.18, 16.98], [0.392, 2.829, 14.013], [2.76, 10.478, 16.702], [8.294, 4.601, 13.96], [10.222, 4.76, 13.404], [6.236, 2.865, 14.096], [4.221, 3.165, 18.514], [2.557, 3.514, 13.106], [8.552, 1.821, 14.348], [1.891, 6.176, 19.392], [3.553, 0.665, 12.851], [1.695, 6.582, 12.546], [10.341, 1.197, 17.171]]}, "structure_after_r2SCAN": {"cell_angstrom": [10.5, 10.5, 28.0], "elements": "Si O Si Si Si O O O O Si O O Si O O O O O Si O O Si O O Si Si O Si O Si O O O O Si O O Si O Si O O O Si Si O Si Si Si O Si O O O Si O O O O O O O O Si O O O O O Si O O O Hf Hf Hf Hf Hf Hf O Hf O Hf O O O O O Hf Hf O O O O Hf O O O Hf O O O O O Hf O O O O Hf Hf Hf Hf O O O O O O O O Hf O Hf O O O Hf O O O O Hf O O O O Hf O Hf O O Hf O B Mg O O B B O O O Mg O O Mg O O B Mg O", "tags": "111101100011101111100011001001100010010001111001001111000110010000110111121221211111212122211222211112121211212212112211112112211122112222221222111111111111111111", "positions_angstrom": [[9.93, 1.548, 13.591], [6.992, 2.165, 11.646], [9.3, 7.806, 11.838], [2.186, 7.05, 9.28], [8.864, 7.868, 6.204], [1.004, 4.322, 11.871], [1.246, 5.787, 9.72], [5.533, 2.681, 6.541], [7.373, 4.471, 5.901], [2.384, 2.802, 8.756], [4.888, 0.841, 12.791], [9.427, 4.346, 10.139], [7.723, 3.023, 14.771], [10.433, 10.126, 8.432], [3.369, 9.675, 9.566], [8.66, 1.208, 9.631], [9.184, 7.777, 10.205], [3.348, 1.796, 9.594], [7.919, 7.501, 9.24], [9.747, 3.645, 5.252], [7.304, 3.575, 8.345], [9.928, 2.061, 5.632], [10.042, 9.248, 12.125], [2.928, 10.096, 12.135], [4.35, 5.27, 8.661], [6.373, 3.944, 7.051], [2.397, 7.766, 10.804], [0.784, 9.171, 7.42], [3.167, 4.187, 8.542], [4.885, 4.959, 11.71], [4.68, 3.327, 12.091], [6.188, 0.344, 5.522], [8.029, 0.079, 7.368], [1.421, 7.861, 8.105], [0.545, 4.414, 10.337], [2.064, 2.247, 7.293], [4.922, 0.519, 7.875], [6.231, 9.468, 10.822], [10.311, 8.581, 6.283], [8.949, 4.845, 6.034], [3.718, 6.763, 8.74], [3.444, 5.462, 12.207], [7.861, 7.688, 12.561], [8.446, 4.631, 8.88], [4.263, 0.501, 9.304], [1.906, 10.106, 6.736], [2.13, 1.106, 6.16], [8.155, 1.124, 11.176], [5.07, 1.144, 6.375], [5.334, 5.141, 7.392], [5.734, 2.228, 12.678], [1.255, 8.581, 13.598], [5.541, 0.335, 10.25], [7.583, 5.927, 9.297], [7.746, 10.481, 5.762], [3.649, 1.097, 5.576], [9.071, 6.394, 5.528], [5.074, 5.014, 10.088], [7.835, 3.12, 16.367], [9.815, 1.931, 7.261], [0.899, 1.515, 5.161], [4.974, 8.638, 11.489], [9.45, 4.824, 7.591], [9.256, 0.728, 8.2], [8.181, 7.773, 7.688], [7.981, 8.925, 5.322], [6.174, 5.47, 12.484], [6.703, 8.457, 9.66], [8.751, 1.072, 5.045], [3.448, 9.025, 11.062], [10.21, 6.597, 12.413], [1.048, 3.087, 9.565], [2.201, 8.304, 18.129], [7.444, 8.324, 22.238], [5.826, 6.707, 17.108], [9.194, 5.74, 21.139], [5.692, 0.488, 21.136], [3.846, 4.268, 18.541], [5.692, 5.738, 21.14], [2.374, 7.298, 15.904], [7.65, 4.184, 18.466], [9.462, 3.116, 18.373], [8.939, 1.47, 17.195], [7.52, 0.162, 16.975], [2.191, 9.619, 22.607], [9.235, 5.612, 18.981], [0.447, 4.332, 20.66], [1.261, 5.682, 14.245], [0.443, 8.327, 22.239], [2.192, 5.738, 21.143], [0.44, 9.581, 20.654], [2.154, 0.228, 19.016], [2.025, 3.627, 17.405], [3.941, 9.576, 20.652], [0.443, 3.075, 22.24], [7.444, 1.601, 20.848], [2.19, 1.925, 22.664], [4.092, 5.468, 16.934], [9.131, 6.974, 17.296], [2.892, 3.656, 14.86], [0.344, 5.64, 16.85], [9.194, 7.176, 22.666], [5.4, 8.316, 18.423], [5.692, 9.617, 22.609], [7.405, 9.418, 18.45], [0.444, 6.857, 20.848], [7.503, 5.569, 17.068], [5.93, 6.746, 15.132], [9.191, 9.618, 22.613], [3.824, 9.665, 18.504], [9.194, 0.489, 21.138], [3.943, 8.324, 22.237], [0.396, 9.7, 18.306], [2.193, 7.178, 22.667], [6.724, 2.429, 18.514], [9.452, 1.556, 12.05], [7.445, 9.574, 20.653], [3.942, 6.851, 20.851], [5.552, 0.43, 18.903], [9.236, 8.393, 18.752], [10.536, 8.446, 16.632], [7.341, 6.291, 13.9], [0.442, 1.609, 20.846], [0.476, 7.401, 14.964], [7.429, 8.013, 17.04], [7.444, 6.851, 20.849], [9.19, 4.367, 22.61], [2.324, 5.112, 15.954], [9.167, 0.378, 18.97], [0.29, 0.2, 13.864], [5.693, 1.925, 22.663], [3.939, 4.324, 20.657], [0.497, 4.453, 18.501], [5.703, 5.258, 18.909], [7.44, 4.325, 20.655], [3.942, 1.602, 20.849], [5.691, 4.366, 22.613], [3.941, 3.073, 22.24], [9.194, 1.926, 22.666], [2.19, 0.49, 21.135], [2.696, 1.593, 13.331], [5.693, 7.176, 22.663], [7.443, 3.073, 22.238], [2.193, 4.368, 22.619], [0.403, 9.534, 13.139], [1.867, 1.984, 15.105], [7.541, 10.141, 11.519], [9.051, 6.839, 15.083], [5.558, 1.78, 18.444], [2.649, 8.299, 16.793], [0.316, 2.791, 14.087], [3.483, 9.355, 16.519], [8.321, 4.352, 14.019], [10.248, 4.636, 13.426], [6.262, 2.695, 14.144], [4.393, 2.369, 18.101], [2.734, 3.589, 12.909], [8.612, 1.622, 14.563], [2.227, 5.412, 19.111], [3.501, 0.69, 12.784], [1.728, 6.368, 12.305], [10.74, 0.704, 16.873]]}, "run_times": ["melt and quench of 2 cells with the learned potential PET-MAD, 64 runs (162 atoms): 2,674 to 4,575 s each on 4 vCPUs (AMD EPYC, Intel Xeon).", "r²SCAN relaxation, 128 runs (162 atoms): 99 to 1,332 s each on 16 vCPUs (AMD EPYC, Intel Xeon).", "HSE06 single point, 4 runs (162 atoms): 365 to 832 s each on 16 vCPUs (AMD EPYC, Intel Xeon)."]}